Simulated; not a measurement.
{"material": "amorphous Si₉₂H₈ at 2.207 g/cm³", "nominal_atomic_percent": {"H": 8.0, "Si": 92.0}, "how_its_cells_were_made": "Learned potentials (NEPs) cooled 6 melts of about 105 atoms (starting temperature 2200 to 2500 K) at 5.3 to 340 K/ps, at the stated density. Of several coolings of each, the amorphous one of lowest energy was annealed by the learned potential PET-MAD. The amorphous ones were 5 from NEP89 and 1 from the NEP fitted to PBEsol. VASP, in r²SCAN+rVV10 without spin, then relaxed each glass's atoms at 0 K. Springs hindered gas molecules from forming while it was hot. The density is an input. So fast a quench leaves far more dangling bonds than a real film has, and the composition may really crystallise or unmix.", "cells": 6, "density": {"method": "It's an input.", "g_per_cm3": 2.21}, "pressure": {"method": "The static pressure at that density, in r²SCAN+rVV10 by our DFT code.", "known_error": "It was within 1.5 GPa of VASP's in 19 films. It depends on the quench, and isn't a prediction of a deposited film's stress.", "gpa": -0.3}, "thermal_conductivity": {"method": "Calculated by the harmonic theory of Allen and Feldman, in r²SCAN+rVV10 without spin, by our plane-wave PAW DFT code. That relaxed each cell's atoms again at its volume, to 0.003 eV/Å, and found its force constants by perturbation theory, at 500 eV and the k-point (¼, ¼, ¼). They were interpolated to 4×4×4 wavevectors, with the long-ranged forces of the Born charges. Those forces are left out in cells 1, 2, 3, 5 and 6, where the filled and empty levels at that k-point, which may be a defect's, lie within 0.5 eV, and the levels there are smeared by 0.05 eV. A mode's diffusivity sums its couplings to the others by the heat flux, and we gave that sum's delta function a Gaussian's standard deviation of 1.1 meV, which is four spacings of the lower half of the modes. The modes have Bose–Einstein statistics, and the structure is frozen at every temperature. Anharmonicity, the long free paths of sound waves, any electrons' heat and a film's interfaces are left out.", "known_error": "It failed its check, and can read far too low. For 17 films of silicon nitride, silicon and carbon at room temperature, it gave a median 0.7 of the measured value, and 0.4 to 1.0 for eight in ten. It told them apart no better than one constant does. Hydrogenated silicon came out at a third of the measured value, and a bulk diamond-like carbon at under a tenth. Three carbon films read 0.8 to 1.5 at room temperature, and 0.4 to 0.9 at 100 K.", "numerical_tests": "In tests on ten networks' cells, more k-points moved the value at 300 K by 1% or less, and the Born charges' forces by up to 3%. Twice the atoms raised silicon's by 11%. VASP's force constants, with our own sum, agreed within about 1% in one cell.", "cautions": ["Some of these results are doubtful; see the notes after them."], "at_300_k_w_per_m_k": 0.718, "its_standard_error_over_the_cells": 0.01, "by_cell_at_300_k_w_per_m_k": {"1": 0.709, "2": 0.761, "3": 0.672, "4": 0.692, "5": 0.761, "6": 0.713}, "thermal_diffusivity_at_300_k_mm2_per_s": 0.434, "by_temperature_w_per_m_k": {"100 K": 0.437, "150 K": 0.571, "200 K": 0.646, "250 K": 0.691, "300 K": 0.718, "400 K": 0.748, "500 K": 0.763, "600 K": 0.772}, "notes_on_the_results": {"cautions": ["In cells 1, 2, 4, 5 and 6, halving or doubling the Gaussian changes the value at 300 K by 10 to 12%.", "In every cell, halving or doubling the Gaussian changes the value at 100 K by 14 to 18%."]}}, "minimum_thermal_conductivity": {"method": "Cahill and Pohl's formula, for comparison, with the speeds of sound from Voigt's averages of VASP's r²SCAN+rVV10 elastic constants. For those a learned potential proposed how the ions follow a strain.", "known_error": "For 17 films, the value at 300 K was a median 0.75 of the measured one, and 0.55 to 1.5 for eight in ten. It told them apart no better than one constant does.", "longitudinal_and_transverse_speeds_km_per_s": [7.5, 4.4], "at_300_k_w_per_m_k": 1.0, "at_high_temperature_w_per_m_k": 1.3}, "thermodynamics": {"method": "Our harmonic sums over the same r²SCAN+rVV10 modes of our DFT code, at constant volume.", "known_error": "They weren't checked against measurements. They leave out anharmonicity, expansion, the glass transition and the configurational entropy.", "heat_capacity_j_per_g_k": {"100 K": 0.302, "150 K": 0.473, "200 K": 0.6, "250 K": 0.689, "300 K": 0.749, "400 K": 0.821, "500 K": 0.861, "600 K": 0.885}, "vibrational_entropy_at_300_k_j_per_k_and_mole_of_atoms": 19.7, "zero_point_energy_mev_per_atom": 69.4}, "vibrations": {"method": "Our sums over the same harmonic r²SCAN+rVV10 modes and Allen–Feldman diffusivities of our DFT code, with the cells pooled. A participation ratio is 1 where all atoms share a mode's energy equally.", "known_error": "They weren't checked against measurements. In four cells of various glasses, VASP's wavenumbers agreed within about 5 cm⁻¹ (root mean square). So small a cell describes the lowest band poorly, and overstates a localised mode's participation ratio.", "columns": ["per cent of the modes", "their mean diffusivity in mm²/s", "per cent of the conductivity at 300 K", "their mean participation ratio at Γ", "per cent of the infrared intensity at Γ, by the Born charges of cell 4"], "by_wavenumber_per_cm": {"0 to 100": [4.4, 1.517, 19.6, 0.44, 0.3], "100 to 200": [27.8, 0.553, 43.5, 0.55, 5.3], "200 to 300": [10.2, 0.698, 18.6, 0.43, 3.6], "300 to 400": [16.6, 0.31, 12.2, 0.44, 4.5], "400 to 500": [26.8, 0.103, 5.6, 0.33, 11.2], "500 to 600": [8.1, 0.029, 0.4, 0.11, 10.6], "600 to 700": [2.9, 0.008, 0.0, 0.02, 32.9], "700 to 800": [0.4, 0.002, 0.0, 0.02, 4.9], "800 to 900": [0.2, 0.0, 0.0, 0.02, 3.1], "1900 to 2000": [0.1, 0.0, 0.0, 0.01, 3.0], "2000 to 2100": [0.8, 0.001, 0.0, 0.01, 7.0], "2100 to 2200": [1.6, 0.002, 0.0, 0.01, 10.2], "2200 to 2300": [0.2, 0.002, 0.0, 0.02, 3.3]}}, "run_times": ["r²SCAN+rVV10 relaxation, perturbation theory and Allen–Feldman sums in our DFT code, 5 runs (103 to 105 atoms): 1,365 to 1,607 s each on 16 vCPUs (AMD EPYC).", "r²SCAN+rVV10 relaxation, perturbation theory with a field and Allen–Feldman sums in our DFT code (110 atoms): 1,975 s on 16 vCPUs (AMD EPYC)."]}